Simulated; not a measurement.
{"material": "amorphous SiO₂/largely crystalline HfO₂ with an oxide layer of 50% C and 50% Y", "family": "dipole layers between amorphous silica and largely crystalline hafnia", "design": {"dopant": "Y", "codopant": "C", "share": 50}, "added_cations_1e14_per_cm2": {"C": 3.63, "Y": 3.63}, "method": "Learned potentials made this structure. NEP89 quenched the two films, and PET-MAD relaxed them, and then, with every mass set to 25 u, melted the middle of the stack at 5000 K, held it at 3200 K for 4.5 ps, cooled it to 1400 K in 9 ps and then to 100 K, and relaxed it. r²SCAN at 500 eV (PAW, Γ point, dipole correction) then relaxed it for up to 12 steps, towards 0.12 eV/Å. Atoms tagged 0 stayed where the potentials put them, and those tagged 2 moved as one body. The undoped stacks' and crystalline oxides' values were calculated beforehand in the DFT code, with the same PAW files. A threshold shift is the vacuum step of a blank, which is the same stack with a layer of HfO₂, less this stack's. In trials with C alone, no chain of bonds joined the silica to the hafnia in 12 of 16 cells. The shift of such a cell is that of two separate faces with the oxide between them, and not of a bonded gate stack. About half of the carbon was free CO₂.", "check_against_measurements": "This method missed its check: for six elements, differences between mean shifts were 0.32 V off, where 0.25 was allowed and predicting no change gives 0.44. That supports a large change's direction, and not its size. The other quantities are unchecked. No measured shift was compared for C. Measured with Y alone, in other stacks: −0.14 V for 0.1 nm of its oxide, and −0.22 V for 0.7 nm (Zheng et al., IEEE Transactions on Electron Devices, 2022).", "limits": "There is no silicon channel, gate metal or fixed charge, and the layer was put at the interface by hand. The potentials have no explicit long-range electrostatics. PET-MAD's energies favour large dipoles more than r²SCAN's do, so it probably exaggerates differences between layers. The slab's free faces can set its gap. The melt's height is fixed by an assumed volume for each oxide, which the added thickness mostly repeats.", "note": "This is one small glass. Its step scatters from glass to glass by 0.6 to 1.2 V, depending on the layer, so only the mean of many is a prediction. A state's shares are as the DFT code divides it among the atoms, and another division would give other shares.", "zero_of_the_shifts": "The blank only adds HfO₂ to HfO₂, which should shift nothing, yet its vacuum step lies 0.26 ± 0.05 V from that of the stack with no layer, for an unknown cause. So the zero of these shifts is unsure by about that much, and those from the blank were mostly more negative than the measured ones.", "threshold_shift_of_all_cells_V": {"mean": -0.481, "standard_error": 0.088, "cells": 124, "mean_from_the_stack_with_no_layer": -0.215}, "r2SCAN": {"vacuum_step_hafnia_less_silica_eV": -0.318, "slab_gap_eV": 4.501, "highest_filled_state_shares": {"O": 0.95, "Si": 0.0, "Hf": 0.05, "C": 0.0, "Y": 0.0}, "lowest_empty_state_shares": {"O": 0.5, "Si": 0.07, "Hf": 0.17, "C": 0.03, "Y": 0.23}, "threshold_shift_V": -1.609, "largest_force_left_eV_per_angstrom": 0.119, "dopants": {"C": {"effective_coordination_number": 2.46, "oxygen_bond_angstrom": 1.222, "share_of_its_oxygens_on_Si": 0.0, "share_of_its_oxygens_on_Hf": 0.3}, "Y": {"effective_coordination_number": 5.18, "oxygen_bond_angstrom": 2.271, "share_of_its_oxygens_on_Si": 0.2, "share_of_its_oxygens_on_Hf": 0.55}}, "Si_O_Si_bridges": 46, "oxygens_on_one_Si": 4, "O_O_bonds": 0}, "structure_from_the_learned_potentials": {"cell_angstrom": [10.5, 10.5, 30.0], "elements": "O O O O Si O O Si Si Si O O Si O O O O Si Si O O O O O Si Si O Si O O O O O Si Si Si O Si Si Si Si O O O O O O Si O O O O O O O O O O Si Si Si O O Si O O Si O O O Si O O O O O Hf O O Hf O O O O Hf O O O O O O O Hf O Hf O Hf O O Hf O O Hf Hf Hf Hf O Hf Hf O O Hf O O Hf O O O O O O Hf Hf O Hf O O O O O Hf Hf Hf O O Hf O Hf O O Hf O O O O C Y O O O O Y O O C O C O O C O Y Y O O O", "tags": "1011010000011000100100010110010101111111100011011001010111101110100100012111122221221221111122111222111211122112121221212111211212122222122112221111111111111111111111", "positions_angstrom": [[2.27, 6.85, 10.558], [8.428, 9.501, 7.563], [1.186, 2.406, 9.816], [1.337, 6.073, 12.905], [6.46, 1.243, 6.087], [8.454, 7.555, 12.417], [7.334, 5.438, 5.804], [0.918, 10.482, 6.601], [5.293, 10.36, 8.332], [8.407, 6.592, 6.262], [3.147, 2.494, 6.17], [9.376, 5.055, 12.923], [7.192, 8.029, 11.444], [2.041, 4.934, 6.14], [6.105, 4.55, 8.054], [6.341, 0.931, 7.679], [5.194, 0.129, 9.916], [0.314, 2.493, 8.414], [7.405, 8.448, 8.259], [2.017, 9.761, 10.225], [0.814, 1.424, 7.324], [8.409, 8.034, 5.432], [5.873, 8.886, 7.87], [4.575, 5.266, 10.177], [0.693, 5.272, 7.008], [5.457, 10.283, 12.972], [5.834, 1.338, 12.27], [3.574, 0.929, 6.215], [9.287, 2.164, 8.807], [5.321, 2.752, 9.906], [3.861, 0.274, 7.691], [3.94, 10.141, 12.33], [2.281, 0.068, 5.703], [0.641, 9.4, 9.405], [2.386, 7.086, 12.162], [0.345, 4.993, 12.205], [7.15, 5.788, 13.989], [0.892, 6.562, 9.768], [9.052, 1.204, 10.098], [8.606, 6.403, 13.583], [2.423, 10.011, 11.804], [7.872, 6.982, 7.754], [10.147, 10.115, 5.652], [5.003, 0.852, 5.417], [6.443, 9.268, 12.144], [0.063, 7.943, 9.805], [0.218, 3.897, 7.673], [5.925, 1.412, 10.612], [1.657, 0.937, 12.103], [9.927, 5.966, 6.237], [1.153, 6.205, 8.236], [6.267, 6.717, 11.365], [7.592, 0.254, 5.426], [1.957, 8.611, 12.551], [3.555, 4.084, 8.181], [7.488, 1.137, 10.322], [5.321, 4.425, 12.509], [8.259, 2.132, 14.776], [0.823, 2.151, 11.41], [6.264, 4.364, 6.422], [5.015, 5.74, 11.668], [9.926, 10.375, 9.845], [0.14, 5.401, 10.637], [4.898, 4.13, 9.094], [9.713, 1.865, 11.44], [6.743, 2.852, 5.972], [3.355, 4.049, 6.555], [1.01, 3.516, 12.271], [0.94, 9.397, 7.805], [4.732, 4.597, 5.866], [8.635, 9.6, 5.954], [7.562, 8.44, 9.898], [4.455, 9.634, 22.768], [2.633, 9.17, 18.634], [1.013, 9.334, 15.911], [3.119, 4.379, 20.97], [4.44, 4.545, 19.391], [7.224, 0.888, 24.527], [1.926, 9.633, 22.562], [0.684, 2.635, 24.15], [7.223, 7.89, 24.539], [4.661, 7.856, 16.794], [7.223, 4.383, 24.534], [4.78, 4.389, 24.576], [9.293, 0.89, 18.777], [4.78, 7.883, 24.579], [4.459, 2.637, 22.763], [5.37, 6.447, 19.612], [3.201, 7.861, 20.878], [5.157, 4.827, 17.458], [9.45, 6.734, 14.917], [7.828, 10.055, 18.484], [5.929, 2.635, 24.156], [9.702, 9.634, 22.77], [1.763, 6.33, 20.534], [5.407, 2.718, 18.882], [1.835, 2.767, 20.333], [4.782, 0.887, 24.579], [7.175, 6.143, 22.578], [5.927, 9.634, 24.16], [0.105, 2.462, 19.252], [7.82, 7.928, 20.878], [6.413, 3.218, 17.264], [0.678, 6.135, 24.152], [6.778, 2.484, 20.503], [6.961, 9.767, 20.337], [7.582, 4.638, 16.355], [3.341, 7.885, 23.047], [5.923, 6.136, 24.16], [2.738, 3.396, 18.654], [8.391, 0.95, 20.711], [8.588, 7.887, 23.061], [3.674, 5.046, 15.218], [7.173, 9.636, 22.574], [7.134, 6.077, 20.467], [4.458, 6.137, 22.76], [10.036, 4.389, 24.581], [0.622, 4.654, 20.386], [1.977, 7.888, 24.526], [5.558, 9.18, 19.004], [9.704, 6.138, 22.766], [9.559, 4.244, 19.241], [1.714, 9.533, 20.316], [0.185, 10.251, 19.322], [3.344, 4.386, 23.044], [7.338, 7.53, 16.545], [2.545, 0.941, 20.776], [1.93, 2.638, 22.562], [0.575, 7.797, 20.462], [1.977, 4.382, 24.519], [4.088, 7.885, 18.736], [3.346, 0.885, 23.045], [8.592, 4.387, 23.059], [10.037, 0.886, 24.579], [9.706, 2.639, 22.767], [0.682, 9.633, 24.151], [5.813, 0.832, 20.808], [8.594, 0.886, 23.056], [1.977, 0.883, 24.515], [2.852, 6.062, 18.739], [8.76, 6.134, 16.743], [1.928, 6.142, 22.566], [10.035, 7.883, 24.583], [7.179, 2.641, 22.572], [5.899, 4.314, 20.776], [8.209, 1.559, 15.894], [2.092, 4.735, 17.081], [9.213, 1.197, 16.583], [1.621, 7.134, 16.291], [7.983, 2.844, 18.676], [10.424, 5.002, 17.456], [5.662, 6.194, 15.787], [5.658, 10.099, 14.533], [3.233, 2.993, 15.863], [1.327, 8.248, 16.106], [6.984, 1.367, 16.44], [4.041, 3.811, 15.389], [8.314, 5.878, 18.789], [5.331, 3.503, 15.2], [8.155, 4.472, 9.972], [8.417, 4.373, 20.931], [6.307, 9.447, 16.814], [6.944, 3.599, 13.468], [7.704, 4.014, 10.947], [8.598, 4.92, 9.018], [3.917, 6.672, 12.48]]}, "structure_after_r2SCAN": {"cell_angstrom": [10.5, 10.5, 30.0], "elements": "O O O O Si O O Si Si Si O O Si O O O O Si Si O O O O O Si Si O Si O O O O O Si Si Si O Si Si Si Si O O O O O O Si O O O O O O O O O O Si Si Si O O Si O O Si O O O Si O O O O O Hf O O Hf O O O O Hf O O O O O O O Hf O Hf O Hf O O Hf O O Hf Hf Hf Hf O Hf Hf O O Hf O O Hf O O O O O O Hf Hf O Hf O O O O O Hf Hf Hf O O Hf O Hf O O Hf O O O O C Y O O O O Y O O C O C O O C O Y Y O O O", "tags": "1011010000011000100100010110010101111111100011011001010111101110100100012111122221221221111122111222111211122112121221212111211212122222122112221111111111111111111111", "positions_angstrom": [[2.323, 6.908, 10.504], [8.428, 9.501, 7.563], [1.175, 2.44, 9.824], [1.485, 6.076, 12.855], [6.46, 1.243, 6.087], [8.609, 7.807, 12.173], [7.334, 5.438, 5.804], [0.918, 10.482, 6.601], [5.293, 10.36, 8.332], [8.407, 6.592, 6.262], [3.147, 2.494, 6.17], [9.44, 5.314, 12.923], [7.221, 8.143, 11.357], [2.041, 4.934, 6.14], [6.105, 4.55, 8.054], [6.341, 0.931, 7.679], [5.183, 0.143, 9.901], [0.314, 2.493, 8.414], [7.405, 8.448, 8.259], [1.992, 9.804, 10.207], [0.814, 1.424, 7.324], [8.409, 8.034, 5.432], [5.873, 8.886, 7.87], [4.602, 5.291, 10.161], [0.693, 5.272, 7.008], [5.42, 10.366, 12.873], [5.777, 1.359, 12.196], [3.574, 0.929, 6.215], [9.287, 2.164, 8.807], [5.328, 2.771, 9.885], [3.861, 0.274, 7.691], [3.906, 10.156, 12.274], [2.281, 0.068, 5.703], [0.625, 9.414, 9.4], [2.463, 7.15, 12.103], [0.398, 5.062, 12.206], [7.223, 6.304, 13.824], [0.928, 6.59, 9.759], [9.04, 1.201, 10.09], [8.725, 6.772, 13.421], [2.389, 10.053, 11.782], [7.872, 6.982, 7.754], [10.147, 10.115, 5.652], [5.003, 0.852, 5.417], [6.396, 9.279, 12.122], [0.072, 7.95, 9.798], [0.218, 3.897, 7.673], [5.924, 1.43, 10.581], [1.639, 0.974, 12.101], [9.927, 5.966, 6.237], [1.153, 6.205, 8.236], [6.373, 6.782, 11.215], [7.592, 0.254, 5.426], [1.939, 8.638, 12.515], [3.555, 4.084, 8.181], [7.477, 1.138, 10.288], [5.437, 4.622, 12.529], [8.48, 2.379, 14.369], [0.792, 2.181, 11.421], [6.264, 4.364, 6.422], [5.105, 5.852, 11.599], [9.903, 10.372, 9.82], [0.207, 5.427, 10.632], [4.898, 4.13, 9.094], [9.702, 1.849, 11.425], [6.743, 2.852, 5.972], [3.355, 4.049, 6.555], [0.938, 3.544, 12.298], [0.94, 9.397, 7.805], [4.732, 4.597, 5.866], [8.635, 9.6, 5.954], [7.582, 8.589, 9.85], [4.286, 10.181, 22.379], [2.52, 9.738, 18.242], [1.166, 9.75, 15.3], [3.008, 4.922, 20.567], [4.333, 5.086, 18.975], [7.055, 1.435, 24.139], [1.757, 10.179, 22.173], [0.515, 3.181, 23.761], [7.054, 8.437, 24.15], [4.538, 8.362, 16.448], [7.054, 4.93, 24.145], [4.611, 4.935, 24.187], [9.178, 1.409, 18.474], [4.611, 8.429, 24.19], [4.29, 3.183, 22.374], [5.226, 6.989, 19.252], [3.061, 8.391, 20.48], [5.261, 5.38, 17.101], [9.552, 7.212, 14.718], [7.713, 10.575, 18.161], [5.76, 3.182, 23.768], [9.533, 10.181, 22.382], [1.642, 6.84, 20.133], [5.25, 3.214, 18.51], [1.737, 3.297, 19.95], [4.613, 1.434, 24.19], [7.006, 6.69, 22.19], [5.758, 10.181, 23.771], [-0.003, 2.971, 18.919], [7.689, 8.45, 20.488], [6.309, 3.644, 16.925], [0.509, 6.682, 23.764], [6.621, 3.001, 20.141], [6.818, 10.291, 19.992], [7.642, 4.822, 15.857], [3.172, 8.432, 22.658], [5.754, 6.682, 23.771], [2.634, 3.921, 18.256], [8.239, 1.482, 20.38], [8.419, 8.433, 22.672], [3.668, 5.393, 14.949], [7.004, 10.183, 22.186], [6.989, 6.605, 20.079], [4.289, 6.684, 22.371], [9.867, 4.935, 24.192], [0.496, 5.171, 20.041], [1.808, 8.435, 24.137], [5.428, 9.676, 18.672], [9.535, 6.685, 22.378], [9.442, 4.731, 18.915], [1.6, 10.054, 19.93], [0.048, 10.754, 18.991], [3.175, 4.933, 22.656], [7.216, 7.909, 16.223], [2.424, 1.475, 20.404], [1.761, 3.184, 22.173], [0.46, 8.302, 20.019], [1.808, 4.929, 24.13], [3.933, 8.414, 18.371], [3.177, 1.432, 22.656], [8.423, 4.934, 22.67], [9.868, 1.433, 24.19], [9.537, 3.185, 22.378], [0.513, 10.179, 23.763], [5.657, 1.356, 20.426], [8.425, 1.433, 22.668], [1.808, 1.43, 24.127], [2.733, 6.573, 18.312], [8.599, 6.481, 16.387], [1.759, 6.688, 22.177], [9.866, 8.43, 24.194], [7.01, 3.188, 22.184], [5.768, 4.85, 20.37], [8.318, 1.958, 15.546], [1.924, 5.182, 16.68], [9.27, 1.649, 16.325], [1.737, 7.548, 15.747], [7.865, 3.322, 18.355], [10.303, 5.486, 17.13], [5.459, 6.789, 15.388], [5.624, 10.24, 14.43], [2.97, 3.388, 15.476], [1.448, 8.661, 15.531], [7.059, 1.863, 16.004], [3.912, 4.124, 15.126], [8.143, 6.311, 18.383], [5.166, 3.688, 15.061], [8.168, 4.47, 10.15], [8.276, 4.92, 20.561], [6.277, 9.873, 16.549], [7.124, 4.051, 13.616], [7.79, 3.964, 11.135], [8.538, 4.948, 9.179], [4.031, 6.851, 12.382]]}, "run_times": ["melt and quench of 2 cells with the learned potential PET-MAD, 64 runs (166 atoms): 2,106 to 6,745 s each on 4 vCPUs (AMD EPYC, Intel Xeon).", "r²SCAN relaxation, 125 runs (166 atoms): 161 to 999 s each on 16 vCPUs (AMD EPYC, Intel Xeon).", "HSE06 single point, 4 runs (166 atoms): 435 to 1,223 s each on 16 vCPUs (AMD EPYC, Intel Xeon)."]}